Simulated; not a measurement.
{"formula": "Cs3Bi2PuTe6", "space_group": "C2/m", "property": "magnetic ground state among collinear orders", "method": {"name": "r²SCAN+rVV10", "program": "dft", "known_error": "On compounds of Ce, Yb and the actinides in our tests, it told rightly whether a magnet has a net moment or is an antiferromagnet in 29 of 41, and gave moments to 30 of 43 that have no magnetic order."}, "notes": ["The moments are spins alone, and a site's is that within a sphere whose radius is about 0.4 of its atom's shortest bond.", "A label such as Te2 counts that element's sites, in the structure's order.", "The values with spin–orbit coupling rest on a further run, with no atom moved and the spins started along c. All the others leave it out. A small change in an actinide's spin doesn't show that the coupling matters little.", "A partly filled 5f shell has several states in r²SCAN, and a calculation can end in one that is up to 0.1 eV per atom above the lowest, with another gap and another ranking of the magnetic orders.", "The moments on plutonium are the spins alone, without the orbital moment, which opposes the spin and is usually as large or larger. The real moments on plutonium, and their order, may be quite different, or they may vanish. With five 5f electrons plutonium's real moment is about 1 μB at most, and with six it is zero, so a larger spin here doesn't mean a larger real moment.", "The ground state's two gaps alone don't show whether spin–orbit coupling has inverted the bands.", "With moments on an open 5f shell, the gap in r²SCAN+rVV10 was typically one to two thirds of HSE06's in our tests, both without spin–orbit coupling, which may narrow them.", "With spin–orbit coupling a gap in r²SCAN+rVV10 is usually too narrow, unless the bands are inverted, so it needn't be nearer the real one than the gap without."], "caution": "Some of these results are doubtful; see the notes after them.", "values": {"magnetic_order": "ferromagnetic", "kind_of_order_is_decided_in_this_method": true, "net_moment_μB_per_formula_unit": 5.0, "magnetisation_T": 0.12, "site_moments_μB": {"Pu": 4.98, "Te2": -0.03}, "with_spin_orbit": {"sizes_of_spin_moments_μB": {"Pu": 4.8}, "net_spin_moment_μB_per_formula_unit": 4.86}, "without_it_on_the_same_k_points": {"sizes_of_spin_moments_μB": {"Pu": 4.98}, "net_spin_moment_μB_per_formula_unit": 5.0}, "list_of_orders": [{"order": "spins opposed in none of the Pu–Pu pairs at 7.95 Å, all at 8.01 Å and all at 9.23 Å", "energy_meV_per_magnetic_atom": -0.6}, {"order": "spins opposed in none of the Pu–Pu pairs at 7.95 Å, all at 8.01 Å and none at 9.23 Å", "energy_meV_per_magnetic_atom": -0.5}, {"order": "spins opposed in all of the Pu–Pu pairs at 7.95 Å, half at 8.01 Å and all at 9.23 Å", "energy_meV_per_magnetic_atom": -0.4}, {"order": "spins opposed in all of the Pu–Pu pairs at 7.95 Å, half at 8.01 Å and none at 9.23 Å", "energy_meV_per_magnetic_atom": -0.1}, {"order": "parallel spins", "energy_meV_per_magnetic_atom": 0}]}, "structure": {"cell": {"a": 7.979, "b": 13.81, "c": 9.247, "beta": 106.85}, "sites": [["Cs", "2a", 0, 0, 0], ["Cs", "4g", 0, 0.3331, 0], ["Bi", "4h", 0, 0.1668, 0.5], ["Pu", "2d", 0, 0.5, 0.5], ["Te", "4i", 0.2304, 0, 0.6953], ["Te", "8j", 0.2321, 0.3331, 0.6937]], "relaxed_in": "r²SCAN+rVV10", "starting_structure": "a calculated one from the Alexandria database"}, "ground_state": {"method": "r²SCAN+rVV10", "program": "dft", "energy_above_hull_meV_per_atom": 3}, "notes_on_the_results": {"notes": ["By their coarse meshes of k-points, the list's energies can be several meV off.", "This is the lowest state found from six collinear starts. The list's distances and energies, per Pu, are from rougher runs with fewer k-points, on the structure relaxed from parallel spins. With the two compared states relaxed and with the full k-points, the best other state lies 9.1 meV per Pu higher. The list leaves out further states, from 0.0 up."]}}